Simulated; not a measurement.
{"formula": "Zn3In2S6", "space_group": "P3m1", "property": "surface energy and band edges", "of": {"face": "(0 1 -1 1)", "terminations": ["S, with Zn at 0.44 Å, S at 0.55 Å and ZnS at 1.01 Å beneath it as cut", "S, with In at 0.45 Å beneath it as cut"]}, "method": {"name": "r²SCAN+rVV10 on a slab", "program": "dft"}, "notes": ["The cut breaks 4.2 In–S (2.45 to 2.67 Å) and 4.2 Zn–S (2.31 to 2.38 Å) bonds per nm², for the two new faces together.", "The slab's two sides differ, so its energy and stress are their means, and any pair of numbers is in the order of the terminations.", "The slab is bare and stoichiometric. A learned potential (PET-OMat) chose its cut."], "caution": "Some of these results are doubtful; see the notes after them.", "values": {"mean_surface_energy_J_per_m2": null, "ionisation_energy_eV": null, "electron_affinity_eV": null}, "structure": {"cell": {"a": 3.859, "c": 18.157}, "sites": [["Zn", "1a", 0, 0, 0], ["Zn", "1a", 0, 0, 0.4221], ["Zn", "1b", "1/3", "2/3", 0.5892], ["In", "1b", "1/3", "2/3", 0.1845], ["In", "1c", "2/3", "1/3", 0.7957], ["S", "1a", 0, 0, 0.2401], ["S", "1a", 0, 0, 0.556], ["S", "1a", 0, 0, 0.8764], ["S", "1b", "1/3", "2/3", 0.0461], ["S", "1b", "1/3", "2/3", 0.3847], ["S", "1b", "1/3", "2/3", 0.7232]], "relaxed_in": "r²SCAN+rVV10", "starting_structure": "a calculated one from the Materials Project", "slab": {"atoms": 66, "thickness_A": 19.7, "surface_cell": {"a": 3.86, "b": 18.56, "gamma": 96.0}}}, "ground_state": {"method": "r²SCAN+rVV10", "program": "dft", "energy_above_hull_meV_per_atom": 78, "magnetic_order": "none"}, "notes_on_the_results": {"notes": ["As cut, the slab seems to have an electric field inside, from a polar cut or from charge that passes between its sides, and it wasn't relaxed. Another termination of this face needn't have one. Such a field tilts a slab's levels, and makes its energy depend on its thickness. So its figures are unreliable, and none is given as a value.", "The remaining notes are on the crystal's structure and ground state.", "In r²SCAN+rVV10, a gap as narrow as this crystal's is often half the real one, or less."], "on_the_method": {"known_error": "None applies, since it gives no value."}}, "run_times": {"this_property": ["The learned potential PET-OMat, first guess at the structure, which DFT may not use (11 atoms): 9 s on 4 vCPUs (AMD EPYC).", "The learned potential PET-OMat, screening and relaxations of candidate slabs, 6 runs (at most 128 atoms): from 60 s (1 face) to 4.2 min (14 faces) on 16 vCPUs, summing to 13 min.", "r²SCAN+rVV10 single point, 36 runs: from 9 s (22 atoms, 64 k-points, cell with vacuum) to 14 min (132 atoms, 21 k-points, cell with vacuum) on 16 vCPUs (AMD EPYC), summing to 91 min.", "r²SCAN+rVV10 single point, 4 runs (11 atoms): from 9 s (128 k-points) to 41 s (176 k-points) on 4 vCPUs (AMD EPYC), summing to 1.9 min.", "r²SCAN+rVV10 relaxation in a fixed cell, 7 runs (cell with vacuum): from 59 s (66 atoms, 8 k-points, 5 steps) to 5.0 min (99 atoms, 8 k-points, 18 steps) on 16 vCPUs (AMD EPYC), summing to 20 min.", "r²SCAN+rVV10 single point with band energies, 3 runs (99 atoms, bands at 11 k-points, cell with vacuum): from 2.5 min (10 k-points) to 6.0 min (27 k-points) on 16 vCPUs (AMD EPYC), summing to 12 min.", "r²SCAN+rVV10 single point with band energies, 2 runs (11 atoms, bands at 1 k-point): 10 s (98 k-points) and 10 s (144 k-points) on 4 vCPUs (AMD EPYC).", "HSE06 single point with band energies (11 atoms, 98 k-points, bands at 1 k-point): 70 s on 16 vCPUs (Intel Xeon).", "HSE06 single point (66 atoms, 6 k-points, cell with vacuum): 9.0 min on 16 vCPUs (AMD EPYC).", "Together these used 39 vCPU-hours.", "These runs were for 10 cuts of its faces together."]}}